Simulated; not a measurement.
{"formula": "MnGeF6", "space_group": "R-3", "property": "electric field gradients and quadrupole couplings", "method": {"name": "r²SCAN+U (U = 1.7 eV on Mn)", "program": "dft", "known_error": "In our tests on 74 crystals, none a known magnet or with a U, 83 quadrupole couplings lay typically 10% from the measured ones, but small ones can be far off, and in four salts with nearly degenerate d orbitals Fe's Mössbauer splittings were mostly 1.6 to 3 times too large."}, "notes": ["The gradients are for atoms at rest. Vzz is the tensor's principal value of largest size. A coupling is the size of eQVzz/h, for the isotope's tabulated quadrupole moment Q (Stone, IAEA, INDC(NDS)-0833, 2021).", "The gradients are those of the magnetic state, whose order, uneven filling of the orbitals or slight distortion can give a site a gradient or an asymmetry that the structure's symmetry forbids. Where it makes a site's atoms differ, the largest is given. An NQR line leaves out the hyperfine field of that order, which would split it.", "The remaining notes are on the crystal's structure and ground state.", "In our tests on five chlorides and bromides, the gap in r²SCAN with a U was up to 1.5 eV too narrow. We have tested no fluoride, whose gap may be several eV too narrow.", "r²SCAN+U can choose the wrong magnetic order, or give one to a crystal that really has none."], "values": {"sites": {"Mn": {"Vzz_1e21_V_per_m2": -0.55, "asymmetry": 0.01, "Vzz_axis": "along c", "isotope": "55Mn", "quadrupole_coupling_size_MHz": 4.41, "highest_NQR_line_MHz": 1.32}, "Ge": {"Vzz_1e21_V_per_m2": -0.34, "asymmetry": 0.0, "isotope": "73Ge", "quadrupole_coupling_size_MHz": 1.62, "highest_NQR_line_MHz": 0.271}, "F": {"Vzz_1e21_V_per_m2": 15.3, "asymmetry": 0.15}}}, "structure": {"cell": {"a": 5.083, "c": 13.656}, "sites": [["Mn", "3a", 0, 0, 0], ["Ge", "3b", 0, 0, 0.5], ["F", "18f", 0.0312, 0.3927, 0.243]], "relaxed_in": "r²SCAN+U (U = 1.7 eV on Mn)", "starting_structure": "a calculated one from the Alexandria database"}, "ground_state": {"method": "r²SCAN+U", "program": "dft", "energy_above_hull_meV_per_atom": 0, "magnetic_order": "antiferromagnetic"}, "notes_on_the_results": {"notes": ["By Löwdin's projections, Mn's d orbitals hold 5.16 electrons, and dxy + dx²−y² − (dxz + dyz)/2 − dz² is −0.01, with z along the axis of Vzz. These counts move charge from anions to cations, so they compare only between sites with like neighbours, and to about 0.03 electron. A positive imbalance makes Vzz more positive, but uneven p orbitals, which aren't counted, often outweigh it."]}, "run_times": {"this_property": ["r²SCAN+U single point with electric field gradients (16 atoms, 216 k-points, spin-polarised): 20 s on 16 vCPUs (AMD EPYC).", "r²SCAN+U single point (16 atoms, 216 k-points, spin-polarised): 30 s on 16 vCPUs (AMD EPYC).", "Together these used 13 vCPU-minutes."]}}